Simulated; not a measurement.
{"formula": "V2NiPt3", "space_group": "Pmm2", "property": "altermagnetism and spin splitting", "method": {"name": "r²SCAN", "program": "dft", "known_error": "Its classing of a given order agreed with a second analysis for all 137 antiferromagnets in our tests, so it is as sure as the calculated order and structure."}, "notes": ["The values leave out spin–orbit coupling."], "caution": "The crystal's structure or ground state is in some doubt; see the notes after the results.", "values": {"is_altermagnet": false, "largest_spin_moment_within_a_sphere_μB": 0.76}, "structure": {"cell": {"a": 2.695, "b": 3.72, "c": 8.194}, "sites": [["V", "1a", 0, 0, 0], ["V", "1d", 0.5, 0.5, 0.4807], ["Ni", "1a", 0, 0, 0.3231], ["Pt", "1a", 0, 0, 0.6378], ["Pt", "1d", 0.5, 0.5, 0.1694], ["Pt", "1d", 0.5, 0.5, 0.8349]], "relaxed_in": "r²SCAN", "starting_structure": "a calculated one from the Open Quantum Materials Database"}, "ground_state": {"method": "r²SCAN", "program": "dft", "energy_above_hull_meV_per_atom": 24, "magnetic_order": "antiferromagnetic"}, "notes_on_the_results": {"notes": ["In the calculated order, spins are opposed in all of the V2–V2 pairs at 2.69 Å and in all at 3.72 Å. An element's sites are numbered as they come in the structure. The real crystal's pattern can be another.", "It isn't an altermagnet, since a translation takes one spin's atoms to the other's, which makes the two spins' bands the same at every k-point. None of the orders that were searched is one.", "The remaining notes are on the crystal's structure and ground state.", "Only some starts reach its moments, and DFT often gives such a metal moments that the real one lacks, so this one's may not be real."]}}